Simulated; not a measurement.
{"formula": "Ba3Cu2Sn4", "space_group": "C2/m", "property": "orbital make-up of the electronic states", "method": {"name": "r²SCAN, with Löwdin's projections of the states", "program": "our DFT code", "known_error": "In our tests on 61 crystals, our DFT code and VASP agreed within 0.05 eV on a centre and 1 point on a share nine times in ten, but another choice of orbitals often changes a share by 10 to 60% of itself, and typically moves a centre by 0.1 eV, or by 0.3 for an early metal's d and 0.7 for a metal's p."}, "notes": ["Our DFT code projects the states on free atoms' orbitals, made orthogonal by Löwdin's method, and our own script averages over energy, so counts and shares are approximate.", "A shell's centre is the mean energy of the middle 80% of its filled states, over all its element's atoms, and its marks are the means around their 10% and 90% points. Its count includes its share of the bonds, so a formally empty shell has one too.", "Energies are from the Fermi level, and states are counted down to −12 eV, or −17 for Ba 5p, Sn 5s and Sn 5p. A shell may have gaps between its marks, so its centre is a mean and needn't be a level. Weight in a distant band can pull a mark far out, and the centre too.", "Densities of states are of both spins, and are converged to about 5%, except beside narrow peaks and in dips. Those at the Fermi level are averaged over about 0.1 eV, so beside a steep edge they take in its tail.", "The rest of the states lies in shells that aren't named, such as most elements' outer s, or in no orbital, as between the atoms. Most metals' empty p shells aren't projected on, so their neighbours' counts and shares take in part of that weight.", "The empty d shell of Ba is projected on for the shares, and not for the counts.", "The d shell of Ba is wide enough to take in part of the neighbours' states, so its weight at the Fermi level can be too high.", "These states are calculated without spin–orbit coupling, which would split Ba 5p and Sn 5p."], "structure": {"cell": {"a": 13.074, "b": 4.635, "c": 9.545, "beta": 95.28}, "sites": [["Ba", "2a", 0, 0, 0], ["Ba", "4i", 0.3385, 0, 0.3388], ["Cu", "4i", 0.3928, 0, 0.7155], ["Sn", "4i", 0.0603, 0, 0.3794], ["Sn", "4i", 0.2829, 0, 0.9263]], "relaxed_in": "r²SCAN", "starting_structure": "a calculated one from the Alexandria database"}, "values": {"filled_shells": {"Ba 5p": {"electrons_per_atom": 6.0, "centre_eV": -13.71, "lower_mark_eV": -13.9, "upper_mark_eV": -13.6}, "Cu 3d": {"electrons_per_atom": 9.8, "centre_eV": -2.69, "lower_mark_eV": -3.1, "upper_mark_eV": -2.1}, "Sn 5s": {"electrons_per_atom": 1.6, "centre_eV": -7.08, "lower_mark_eV": -8.7, "upper_mark_eV": -3.5}, "Sn 5p": {"electrons_per_atom": 3.5, "centre_eV": -1.79, "lower_mark_eV": -5.2, "upper_mark_eV": -0.3}}, "states_at_the_fermi_level_per_eV_per_atom": 0.61, "mean_states_per_eV_per_atom_in_ranges_from_the_fermi_level": {"−1.5 to 0 eV": 0.69, "−0.3 to 0 eV": 0.59, "0 to 0.3 eV": 0.48, "0 to 1.5 eV": 0.38}, "shares_at_the_fermi_level_percent": {"Sn 5p": 51, "Ba 5d": 35, "Cu 3d": 6, "Sn 5s": 1, "the rest": 7}, "states_at_the_fermi_level_per_eV_per_atom_of_its_element": {"Ba 5d": 0.64, "Cu 3d": 0.17, "Sn 5s": 0.02, "Sn 5p": 0.69}}, "ground_state": {"method": "r²SCAN", "program": "our DFT code", "energy_above_hull_meV_per_atom": 40, "magnetic_order": "none"}, "notes_on_the_results": {"notes": ["Within 1.5 eV of the Fermi level the density of states, per eV and atom and averaged over about 0.1 eV, is highest (0.81) at −1.00 eV. Within 1.5 eV of the Fermi level it is lowest (0.17) at +0.55 eV."]}, "run_times": {"this_property": ["Our DFT code, r²SCAN single point with density of states, 2 runs (9 atoms, 256 k-points, 1,575-point k-mesh for the density of states): 55 to 63 s each on 16 vCPUs (AMD EPYC).", "Of these, the runs added for the analysis of the shells (methods run: r²SCAN) used 17 vCPU-minutes.", "Of these, the runs added for the analysis of the Fermi level (methods run: r²SCAN) used 15 vCPU-minutes.", "A calculation may also rest on runs that weren't added for it."]}}